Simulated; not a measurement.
{"formula": "MnF2", "space_group": "Pbcn", "property": "band gap", "method": {"name": "HSE06, without phonons or spin–orbit coupling", "program": "dft", "known_error": "We have no test on such salts of divalent manganese, and in our tests on ten ionic halides without moments, to which it gave 4 to 6 eV, HSE06 was 1.1 to 2.6 eV narrower than the measured band gap."}, "notes": ["HSE06's band edges were sought on its k-mesh, at points where the ground state's bands lie at or near their edges, and where its own levels pointed to a narrower gap. So a place that symmetry doesn't fix is usually taken from those bands, and is only rough.", "Excitations within a partly filled d shell can absorb light far below this gap.", "Coordinates of k are in the reciprocal axes of the conventional cell.", "The remaining notes are on the crystal's structure and ground state.", "r²SCAN+U can choose the wrong magnetic order, or give one to a crystal that really has none."], "structure": {"cell": {"a": 4.956, "b": 5.817, "c": 5.364}, "sites": [["Mn", "4c", 0, 0.1708, 0.25], ["F", "8d", 0.2285, 0.1059, 0.5789]], "relaxed_in": "r²SCAN+U (U = 1.7 eV on Mn)", "starting_structure": "a calculated one from the Materials Project"}, "values": {"band_gap_eV": 4.86, "gap_type": "indirect", "valence_top_at": "near k = (0, 0, 0.33)", "conduction_bottom_at": "Γ", "least_direct_gap_eV": 5.03, "least_direct_gap_at": "Γ", "sizes_of_the_largest_moments_within_atomic_spheres_μB": {"Mn": 4.25}}, "measured": ["Measured on MnF2 (phase not stated): band gap 9.9 eV (polymorph uncertain).", "Measured on MnF2 (rutile, P42/mnm): band gap 9.0 eV.", "Measured on MnF2 (rutile, P42/mnm): ordered moment 5 μB (for Mn).", "Measured on MnF2 (rutile, P42/mnm): ordered moment 5.04 μB (single crystal, for Mn, high-energy nonresonant magnetic x-ray diffraction).", "Measured on MnF2 (P42/mnm): ordered moment 5.12 μB (for Mn, neutron powder diffraction)."], "ground_state": {"method": "r²SCAN+U", "program": "dft", "energy_above_hull_meV_per_atom": 0, "band_gap_eV": 3.71, "magnetic_order": "antiferromagnetic"}, "run_times": {"this_property": ["HSE06 single point with band energies (12 atoms, 36 k-points, bands at 8 k-points, spin-polarised): 29 s on 16 vCPUs (AMD EPYC)."]}}